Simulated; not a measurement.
{"formula": "MnNi2Pt8", "space_group": "C2/m", "property": "orbital make-up of the electronic states", "method": {"name": "r²SCAN, with Löwdin's projections of the states", "program": "our DFT code", "known_error": "In our tests on 61 crystals, our DFT code and VASP agreed within 0.05 eV on a centre and 1 point on a share nine times in ten, but another choice of orbitals often changes a share by 10 to 60% of itself, and typically moves a centre by 0.1 eV, or by 0.3 for an early metal's d and 0.7 for a metal's p."}, "notes": ["Our DFT code projects the states on free atoms' orbitals, made orthogonal by Löwdin's method, and our own script averages over energy, so counts and shares are approximate.", "A shell's centre is the mean energy of the middle 80% of its filled states, over all its element's atoms, and its marks are the means around their 10% and 90% points. Its count includes its share of the bonds, so a formally empty shell has one too.", "Energies are from the Fermi level, and states are counted down to −12 eV. A shell may have gaps between its marks, so its centre is a mean and needn't be a level. Weight in a distant band can pull a mark far out, and the centre too.", "Densities of states are of both spins, and are converged to about 5%, except beside narrow peaks and in dips. Those at the Fermi level are averaged over about 0.1 eV, so beside a steep edge they take in its tail.", "The rest of the states lies in shells that aren't named, such as most elements' outer s, or in no orbital, as between the atoms. Most metals' empty p shells aren't projected on, so their neighbours' counts and shares take in part of that weight.", "These states are calculated without spin–orbit coupling, which would split Pt 5d.", "The remaining notes are on the crystal's structure and ground state.", "r²SCAN can give a metal moments that are too large, or that the real one lacks, and can choose the wrong order."], "structure": {"cell": {"a": 13.909, "b": 3.884, "c": 6.154, "beta": 106.43}, "sites": [["Mn", "2a", 0, 0, 0], ["Ni", "4i", 0.2749, 0, 0.3634], ["Pt", "4i", 0.0986, 0, 0.4551], ["Pt", "4i", 0.1816, 0, 0.9208], ["Pt", "4i", 0.3589, 0, 0.8047], ["Pt", "4i", 0.4534, 0, 0.2734]], "relaxed_in": "r²SCAN", "starting_structure": "a calculated one from the Alexandria database"}, "values": {"filled_shells": {"Mn 3d": {"electrons_per_atom": 5.5, "centre_eV": -2.85, "lower_mark_eV": -5.3, "upper_mark_eV": -0.9}, "Ni 3d": {"electrons_per_atom": 8.7, "centre_eV": -2.15, "lower_mark_eV": -4.3, "upper_mark_eV": -0.6}, "Pt 5d": {"electrons_per_atom": 9.0, "centre_eV": -3.49, "lower_mark_eV": -6.0, "upper_mark_eV": -0.8}}, "states_at_the_fermi_level_per_eV_per_atom": 0.8, "mean_states_per_eV_per_atom_in_ranges_from_the_fermi_level": {"−1.5 to 0 eV": 1.33, "−0.3 to 0 eV": 0.96, "0 to 0.3 eV": 0.79, "0 to 1.5 eV": 0.56}, "shares_at_the_fermi_level_percent": {"Pt 5d": 68, "Ni 3d": 22, "Mn 3d": 3, "the rest": 8}, "states_at_the_fermi_level_per_eV_per_atom_of_its_element": {"Mn 3d": 0.22, "Ni 3d": 0.95, "Pt 5d": 0.74}}, "ground_state": {"method": "r²SCAN", "program": "our DFT code", "energy_above_hull_meV_per_atom": 39, "magnetic_order": "ferromagnetic"}, "notes_on_the_results": {"notes": ["Within 1.5 eV of the Fermi level the density of states, per eV and atom and averaged over about 0.1 eV, is highest (1.62) at −1.35 eV. Within 1.5 eV of the Fermi level it is lowest (0.34) at +1.10 eV."]}, "run_times": {"this_property": ["Our DFT code, r²SCAN single point with density of states (11 atoms, 600 k-points, 3,564-point k-mesh for the density of states, spin-polarised): 4.8 min on 16 vCPUs (Intel Xeon)."]}}